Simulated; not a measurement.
{"formula": "NaEuPd4", "space_group": "F-43m", "property": "magnetic ground state among collinear orders", "method": {"name": "r²SCAN", "program": "dft", "known_error": "On compounds whose moments are Eu's in our tests, it told rightly whether a magnet has a net moment or is an antiferromagnet in 40 of 65, gave a net moment to 25 of the 51 antiferromagnets, and gave moments to all 6 that have no magnetic order. Its competing phases and elements may have used any of our builds. Put on one zero, their energies agreed within 0.13 meV per atom in nine of ten, but about one magnetic run in fifty ended in another state."}, "notes": ["The moments are spins alone, and a site's is that within a sphere whose radius is about 0.4 of its atom's shortest bond.", "The polarisation is averaged over about 0.1 eV.", "Eu's filled 4f levels lie too high, and can add states of one spin at the Fermi level, so the polarisation may be far too large.", "r²SCAN puts Eu's filled 4f levels too high, which narrows the gap of a compound of divalent Eu or closes it, and its volume can be 5% too small. It also binds trivalent Eu too weakly, by about 0.6 eV for each Eu atom beyond its usual error, in our test against measurement.", "r²SCAN can choose the wrong magnetic order in a metal."], "caution": "Some of these results are doubtful; see the notes after them.", "structure": {"cell": {"a": 7.648}, "sites": [["Na", "4a", 0, 0, 0], ["Eu", "4c", 0.25, 0.25, 0.25], ["Pd", "16e", 0.6252, 0.6252, 0.6252]], "relaxed_in": "r²SCAN", "starting_structure": "a calculated one from the Open Quantum Materials Database"}, "values": {"magnetic_order": "ferromagnetic", "kind_of_order_is_decided_in_this_method": false, "net_moment_μB_per_formula_unit": 6.74, "magnetisation_T": 0.7, "site_moments_μB": {"Eu": 6.73, "Pd": -0.05}, "spin_polarisation_at_fermi_level_percent": 66, "list_of_orders": [{"order": "parallel spins", "energy_meV_per_magnetic_atom": 0}, {"order": "spins opposed in 2/3 of the Eu–Eu pairs at 5.41 Å", "energy_meV_per_magnetic_atom": 5.3}, {"order": "spins opposed in half of the Eu–Eu pairs at 5.41 Å", "energy_meV_per_magnetic_atom": 6.5}]}, "ground_state": {"method": "r²SCAN", "program": "dft", "energy_above_hull_meV_per_atom": 0}, "notes_on_the_results": {"notes": ["By their coarse meshes of k-points, the list's energies can be several meV off.", "The magnetic order is undecided, since the lowest states are too close to rank with confidence. One of them has opposed spins and no net moment, and the values are for another.", "This is the lowest state found from three collinear starts. The list's distances and energies, per Eu, are from rougher runs with fewer k-points, on the structure relaxed from parallel spins. With the full k-points, and relaxed only where that promised a gain, the best other state lies 3.8 meV per Eu higher."]}}